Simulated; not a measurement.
{"formula": "Ca3SnO", "space_group": "Pm-3m", "property": "Bader charges", "method": {"name": "r²SCAN, with Bader's analysis of the density", "program": "our DFT code", "known_error": "In our tests on over 100 crystals, our DFT code's and VASP's mean charges of an element differed by 0.01 e in the median, and by about 0.3 e at most, in perchlorates, where our DFT code's match a calculation with all the electrons."}, "notes": ["A Bader charge is not an oxidation state: in a salt it's usually smaller, and in an alloy it also counts how the atoms share the space.", "Our own script averages the atoms' charges, and gives any maximum of the density on a bond between two like atoms of a non-metal or metalloid to those atoms.", "The values leave out spin–orbit coupling.", "The remaining notes are on the crystal's structure and ground state.", "With spin–orbit coupling a gap in r²SCAN is usually too narrow, so it needn't be nearer the real one than the gap without."], "caution": "The crystal's structure or ground state is in some doubt; see the notes after the results.", "structure": {"cell": {"a": 4.817}, "sites": [["Ca", "3c", 0, 0.5, 0.5], ["Sn", "1a", 0, 0, 0], ["O", "1b", 0.5, 0.5, 0.5]], "relaxed_in": "r²SCAN", "starting_structure": "a measured one from the Crystallography Open Database"}, "values": {"mean_charges_e": {"Ca": 1.37, "Sn": -2.54, "O": -1.57}, "mean_basin_volumes_Å3": {"Ca": 14.4, "Sn": 52.5, "O": 16.2}}, "ground_state": {"method": "r²SCAN", "program": "our DFT code", "energy_above_hull_meV_per_atom": 0, "magnetic_order": "none"}, "notes_on_the_results": {"notes": ["The remaining notes are on the crystal's structure and ground state.", "In r²SCAN, a gap as narrow as this crystal's is often half the real one, or less."]}, "run_times": {"this_property": ["Our DFT code, r²SCAN single point with Bader charges (5 atoms, 500 k-points): 3 s on 4 vCPUs (AMD EPYC)."]}}